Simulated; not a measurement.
{"formula": "FeAl2O4", "space_group": "Fd-3m", "property": "relaxed structure and ground state", "method": {"name": "r²SCAN+D3", "program": "dft", "in_general": "The crystal is relaxed with density functional theory in a plane-wave PAW code, using r²SCAN+D3, with spin. That is r²SCAN, a meta-GGA functional, with the D3(BJ) correction for dispersion forces. DFT starts from a learned potential's guess (PET-MAD or PET-OMat) where that lies near the starting structure, and from the starting structure too where the guess goes far. A few collinear magnetic orders are tried wherever a moment survives, and the relaxation keeps the starting symmetry unless such an order lowers it. All this is at 0 K, for perfectly ordered crystals, without zero-point energy, spin–orbit coupling or a Hubbard U. D3 adds an attraction between pairs of atoms, whose strength goes by their elements and their numbers of neighbours. It is used with Becke–Johnson damping and without its three-body term. D4 has one, but its pair terms differ too, since they depend on charges and have other fitted numbers. In the binding between layers, chains or molecules, that difference outweighed the triples in about half of 38 crystals that we compared. For some elements the pairs' strength can change abruptly with the number of neighbours, which put steps of up to 75 meV per atom in the energies of their measured crystals as we scaled the cells. Such steps turned up with Cr, Mn, Fe, Co, Ni, Ge, Mo, Tc, Ru, Pd, In, Sn, W, Re, Tl and Pb, though seldom with some of them."}, "notes": ["The dispersion term of r²SCAN+D3 can change abruptly with an atom's number of neighbours. As we scaled measured crystals' cells, this put steps of up to 43 meV per atom in the energies of some with Fe. We didn't check this crystal or its elements' references for such a step. One could make its cell and energy wrong."], "caution": "Some of these results are doubtful; see the notes after them.", "values": {"volume_Å3_per_atom": 9.53, "density_g_per_cm3": 4.33, "formation_energy_eV_per_atom": -2.767, "band_gap_eV": 0.75, "least_direct_gap_eV": 0.77, "magnetic_order": "antiferromagnetic", "net_spin_moment_μB_per_formula_unit": 0.0, "largest_atomic_spin_moment_μB": 3.23}, "structure": {"origin_choice": 2, "cell": {"a": 8.11}, "sites": [["Fe", "8a", 0.125, 0.125, 0.125], ["Al", "16d", 0.5, 0.5, 0.5], ["O", "32e", 0.2651, 0.2651, 0.2651]], "relaxed_in": "r²SCAN+D3", "starting_structure": "a calculated one from the Materials Project", "before_relaxation": {"space_group": "Fd-3m", "origin_choice": 2, "cell": {"a": 8.127}, "sites": [["Fe", "8a", 0.125, 0.125, 0.125], ["Al", "16d", 0.5, 0.5, 0.5], ["O", "32e", 0.2652, 0.2652, 0.2652]]}}, "notes_on_the_results": {"notes": ["Relaxed FeAl₂O₄: space group Fd-3m, 14 atoms in the primitive cell, 9.53 Å³ per atom, 4.33 g/cm³", "Neighbours: Fe has 4 O at 1.97 Å [FeO₄ tetrahedron]. Al has 6 O at 1.91 Å [AlO₆ octahedron, angles 82 to 98°]. O has 3 Al at 1.91 Å and 1 Fe at 1.97 Å. The shortest Al–Al distance is 2.87 Å, Fe–Al 3.36 Å and Fe–Fe 3.51 Å.", "Formation energy: −2.767 eV per atom, from ferromagnetic bcc Fe (space group Im-3m), fcc Al (space group Fm-3m) and O₂ molecules.", "D3's coefficients for Fe aren't steady in this crystal. As its lengths go from 85% to 102%, their change moves D3's energy by 25 meV per atom, by the program s-dftd3. In our tests of HSE06+D3, crystals in which it moved by over 8 meV per atom typically came out 2% larger in volume than in r²SCAN+rVV10, and others 3% smaller. So this cell and its energy may be false.", "Magnetism: antiferromagnetic, with no net moment. Spins are opposed in all of the Fe–Fe pairs at 3.51 Å. The spins form alternating (100) layers, 2.0 Å apart. The moments within atomic spheres, whose radii are about 0.4 of each atom's shortest bond and so grow with it, are Fe ±3.23, O ±0.06 μB.", "This is the lowest state found from 20 collinear starts. On one structure close to the final one, rougher runs with fewer k-points give the states these energies in meV per Fe, by the share of Fe–Fe pairs that are opposed: this order (all at 3.51 Å and none at 5.68 Å), −26; 3/4 at 3.51 Å and half at 5.68 Å, −23; half at 3.51 Å and all at 5.68 Å, −18.0; half at 3.51 Å and none at 5.68 Å, −16.1; parallel, 0. With each relaxed and with the full k-points, this state lies 26 meV per Fe below parallel spins. The list leaves out further states, from −9.9 up.", "The starting symmetry leaves electrons in a partly filled degenerate level, so strains that split it were tried too, and led to this state.", "Parallel spins gain 195 meV per Fe on leaving the crystal's symmetry, under which the electrons share a degenerate level's orbitals equally. That comes from filling some of those orbitals rather than others, together with the distortion, and mostly from the filling if the atoms hardly move. The comparison of the orders allows for it.", "That distortion strains the crystal by up to 1.8% and shifts atoms by up to 0.03 Å, which is averaged out in the structure above.", "Band gap (r²SCAN+D3): 0.75 eV, indirect, from X to Γ. The least direct gap is 0.77 eV, at X."], "on_the_method": {"caveats": ["D3's coefficients for Fe aren't steady in this crystal. As its lengths go from 85% to 102%, their change moves D3's energy by 25 meV per atom, by the program s-dftd3. In our tests of HSE06+D3, crystals in which it moved by over 8 meV per atom typically came out 2% larger in volume than in r²SCAN+rVV10, and others 3% smaller. So this cell and its energy may be false.", "D3's coefficients change steeply with this crystal's size, which may have given it a false cell, energy, modulus or magnetic order."]}}, "run_times": {"this_calculation": ["r²SCAN+D3 single point, 25 runs: from 3 s (14 atoms, 5×5×5 k-mesh, light settings) to 50 s (14 atoms, 7×7×7 k-mesh, spin-polarised) on 4 vCPUs, summing to 6.4 min.", "r²SCAN+D3 single point, 5 runs (28 atoms, spin-polarised): from 4 s (64 k-points, light settings) to 90 s (350 k-points) on 16 vCPUs, summing to 1.9 min.", "r²SCAN+D3 relaxation, 5 runs (spin-polarised): from 22 s (14 atoms, 7×7×7 k-mesh, 5 steps) to 88 s (28 atoms, 64 k-points, 5 steps) on 16 vCPUs, summing to 4.0 min.", "r²SCAN+D3 single point with band energies (14 atoms, 7×7×7 k-mesh, bands at 91 k-points, spin-polarised): 15 s on 16 vCPUs (AMD EPYC).", "r²SCAN+D3 single point with band energies (14 atoms, 7×7×7 k-mesh, bands at 6 k-points, spin-polarised): 48 s on 4 vCPUs (Intel Xeon).", "s-dftd3, D3 dispersion energies at several volumes (14 atoms): 1 s on 4 vCPUs (AMD EPYC).", "Together these used 2.1 vCPU-hours."]}}